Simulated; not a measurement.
{"formula": "Co3Al2Si3O12", "space_group": "Ia-3d", "property": "the elastic constants, and the bulk, shear and Young's moduli", "method": {"name": "small strains, starting from the crystal as relaxed in PBE", "program": "our DFT code", "run_in": "PBE", "as_run": ["Our DFT code strained the relaxed crystal, in PBE."], "in_general": "The cell is strained slightly along each independent direction, its atoms are relaxed, and the elastic constants are read from the stresses, in the ground state's own method and magnetic order. The moduli are Hill's means for a dense polycrystal at 0 K. They say how a perfect crystal gives at first, and nothing of when it yields or breaks. Our DFT code, VASP or ABINIT gives the forces and stresses, and our own scripts fit the constants to them. Outside our DFT code they also relax the atoms, and they correct VASP's stress for its cutoff."}, "notes": ["Our DFT code strained the relaxed crystal, in PBE."], "structure": {"cell": {"a": 11.556}, "sites": [["Co", "24c", 0.125, 0, 0.25], ["Al", "16a", 0, 0, 0], ["Si", "24d", 0.375, 0, 0.25], ["O", "96h", 0.0335, 0.0514, 0.6529]], "relaxed_in": "PBE", "starting_structure": "a measured one from the Crystallography Open Database"}, "values": {"bulk_modulus_in_GPa": 159, "shear_modulus_in_GPa": 78, "Young's_modulus_in_GPa": 202}, "notes_on_the_results": {"notes": ["Elastic constants in GPa (atoms relaxed under strains of about 1%): C₁₁ = 267, C₁₂ = 105, C₄₄ = 76.5.", "A polycrystal, by Hill's mean: bulk modulus 159 GPa, shear modulus 78.2 GPa, Young's modulus 202 GPa, Poisson's ratio 0.29."]}, "run_times": {"this_calculation": ["Our DFT code, PBE relaxation in a fixed cell for the elastic constants, 3 runs (80 atoms, 3×3×3 k-mesh, spin-polarised): from 28 s (3 steps) to 3.9 min (7 steps) on 16 vCPUs, summing to 6.1 min."]}}